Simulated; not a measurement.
{"formula": "AcPtSn2", "space_group": "Cmcm", "property": "Mössbauer parameters", "of": {"nucleus": "119Sn"}, "method": {"name": "r²SCAN", "program": "dft", "known_error": "In our tests its isomer shifts missed 27 measured ones by 0.12 mm/s on average, and its splittings were typically a quarter off, and too large for tin(II)."}, "notes": ["The parameters are for atoms at rest. Velocities are for the γ ray of 23.87 keV. The splitting has the sign of eQVzz, for the excited level's tabulated quadrupole moment Q of −132 mb (Stone, IAEA, INDC(NDS)-0833, 2021). A site's number counts its element's sites in the structure's order.", "The isomer shift is against CaSnO₃ or SnO₂, from the density at the nucleus by a straight line that is fitted to the measured shifts of 27 sites. How well it ranks similar crystals hasn't been tested.", "Spin–orbit coupling is left out, which can move the gradients at and beside Pt and Sn. In our tests it moved some heavy elements' by next to nothing, and Bi's in Bi₂Se₃ by over half."], "caution": "The crystal's structure or ground state is in some doubt; see the notes after the results.", "structure": {"cell": {"a": 4.667, "b": 19.175, "c": 4.748}, "sites": [["Ac", "4c", 0, 0.1101, 0.25], ["Pt", "4c", 0, 0.3207, 0.25], ["Sn", "4c", 0, 0.4586, 0.25], ["Sn", "4c", 0, 0.7491, 0.25]], "relaxed_in": "r²SCAN", "starting_structure": "a calculated one, made by putting other elements into a structure from the Materials Project or the Crystallography Open Database and relaxing it with the learned potential PET-OMat"}, "values": {"sites": {"Sn1": {"isomer_shift_mm_per_s": 1.91, "quadrupole_splitting_mm_per_s": -1.08, "Vzz_1e21_V_per_m2": 13.1, "asymmetry": 0.07, "Vzz_axis": "along c"}, "Sn2": {"isomer_shift_mm_per_s": 1.69, "quadrupole_splitting_mm_per_s": 1.08, "Vzz_1e21_V_per_m2": -13.0, "asymmetry": 0.08, "Vzz_axis": "along b"}}, "mean_isomer_shift_mm_per_s": 1.8}, "ground_state": {"method": "r²SCAN", "program": "dft", "energy_above_hull_meV_per_atom": 0, "magnetic_order": "none"}, "notes_on_the_results": {"notes": ["By Löwdin's projections, Sn1's valence shell holds 1.32 s and 2.80 p electrons, of which the p orbital along the axis of Vzz holds 0.81 electrons, and the two across it 1.00 each on average; Sn2's valence shell holds 1.33 s and 2.69 p electrons, of which the p orbital along the axis of Vzz holds 1.03 electrons, and the two across it 0.83 each on average. These counts move charge from anions to cations, so they compare only between sites with like neighbours, and to about 0.03 electron. In our tests an imbalance of under 0.2 electron followed the gradient poorly. In a few test crystals an s electron was worth about +3.6 mm/s of shift, and a p electron −0.4.", "The remaining notes are on the crystal's structure and ground state.", "Learned potentials relaxed some other structures of this formula and put them higher, and DFT didn't calculate them, so one may still be lower."]}, "run_times": {"this_property": ["r²SCAN single point with electric field gradients, 2 runs (8 atoms): 40 s (1,080 k-points) and 44 s (1,944 k-points) on 16 vCPUs (Intel Xeon).", "r²SCAN single point (8 atoms, 540 k-points): 1.8 min on 4 vCPUs (Intel Xeon).", "Together these used 29 vCPU-minutes."]}}